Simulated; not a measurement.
{"formula": "Ag2BiAlSe4", "space_group": "Pmn2_1", "property": "relaxed structure and formation energy", "method": {"name": "r²SCAN+rVV10", "program": "dft"}, "notes": ["The values with spin–orbit coupling rest on a further run, with no atom moved. All the others leave it out. In our tests on four compounds of Pb, formation energies lay 0.12 eV per atom below measured enthalpies on average without the coupling, and 0.03 below with it.", "The hull is built from a list of measured and predicted phases of these elements, in the same method. Most of those were relaxed by a learned potential and then loosely by DFT, which in a few left the potential's cell as it was.", "In our tests the cohesive energies of 22 transition metals missed by 0.4 eV per atom on average, and a compound carries its elements' errors in proportion.", "Without spin–orbit coupling, which lowers free atoms of Tl, Pb, Bi and Po, the cohesive energy is too high.", "A label such as Se1 counts that element's sites, in the structure's order.", "Our list of phases has no other structure of this formula, so none was compared.", "r²SCAN+rVV10 puts Cu's and Ag's filled d levels too high, so such a compound's gap is typically 0.6 to 1.1 eV too narrow, and can close.", "With spin–orbit coupling a gap in r²SCAN+rVV10 is usually too narrow, so it needn't be nearer the real one than the gap without."], "values": {"formation_energy_eV_per_atom": -0.438, "energy_above_hull_meV_per_atom": 83, "cohesive_energy_eV_per_atom": 3.37, "band_gap_eV": 1.06, "gap_is_direct": false, "least_direct_gap_eV": 1.29, "density_g_per_cm3": 5.95, "volume_Å3_per_atom": 26.8, "magnetic_order": "none", "formation_energy_with_spin_orbit_eV_per_atom": -0.41, "band_gap_with_spin_orbit_eV": 0.85, "least_direct_gap_with_spin_orbit_eV": 1.06, "dimensions_of_bonding": 3, "is_polar": true, "nearest_neighbours_Å": {"Al–Se": 2.36, "Ag–Se": 2.62, "Bi–Se": 2.72}, "neighbours": {"Ag": "4 Se (1 at 2.62, 2 at 2.66 and 1 at 2.69 Å) [AgSe₄ tetrahedron, angles 98 to 123°]", "Bi": "4 Se (1 at 2.72, 1 at 2.75 and 2 at 2.88 Å) [BiSe₄, with angles of 99, 102, 103 and 141°]", "Al": "4 Se (2 at 2.36, 1 at 2.39 and 1 at 2.43 Å) [AlSe₄ tetrahedron]", "Se1": "1 Al at 2.39 Å, 2 Ag at 2.66 Å and 1 Bi at 2.75 Å", "Se2": "1 Al at 2.43 Å, 2 Ag at 2.66 Å and 1 Bi at 2.72 Å", "Se3": "1 Al at 2.36 Å, 2 Ag at 2.62 and 2.69 Å and 1 Bi at 2.88 Å"}, "shortest_distances_of_other_pairs_Å": {"Ag–Bi": 3.99}, "lowest_mixture_of_other_formulas": [{"formula": "AgAlSe2", "space_group": "I-42d", "share_of_atoms": 0.5, "formation_energy_eV_per_atom": -0.712, "structure_is_from": "the Materials Project"}, {"formula": "AgBiSe2", "space_group": "R-3m", "share_of_atoms": 0.5, "formation_energy_eV_per_atom": -0.33, "structure_is_from": "the Materials Project"}], "energy_above_that_mixture_meV_per_atom": 83}, "structure": {"cell": {"a": 9.339, "b": 6.936, "c": 6.619}, "sites": [["Ag", "4b", 0.2531, 0.1942, 0], ["Bi", "2a", 0, 0.2884, 0.4746], ["Al", "2a", 0, 0.6617, 0.9967], ["Se", "2a", 0, 0.3329, 0.8878], ["Se", "2a", 0, 0.6659, 0.3635], ["Se", "4b", 0.2088, 0.8247, 0.8923]], "relaxed_in": "r²SCAN+rVV10", "before_relaxation": {"source": "a calculated one from the Alexandria database", "space_group": "Pmn2_1", "cell": {"a": 8.895, "b": 7.409, "c": 6.964}, "sites": [["Ag", "4b", 0.2462, 0.1906, 0], ["Bi", "2a", 0, 0.3348, 0.476], ["Al", "2a", 0, 0.6787, 0.9848], ["Se", "2a", 0, 0.3669, 0.8809], ["Se", "2a", 0, 0.6874, 0.3362], ["Se", "4b", 0.218, 0.8418, 0.8759]]}}, "notes_on_the_results": {"notes": ["DFT reaches this structure both by itself and after a learned potential has taken the relaxation's first steps. No distortion of lower symmetry was looked for, except any that an order of spins or orbitals brings, so the crystal may be unstable against one.", "Through its 4 Se, Ag shares corners with 4 Ag (Ag–Se–Ag 107 to 126°), 4 Bi and 4 Al. Through its 4 Se, Bi shares corners with 8 Ag and 4 Al. Through its 4 Se, Al shares corners with 8 Ag and 4 Bi.", "The formation energy is relative to fcc Ag, rhombohedral Bi, fcc Al and trigonal Se.", "No moments survive from a start with parallel spins.", "The band gap is indirect, from the zone-boundary point k = (0, 0.5, 0) to a point near k = (0.01, 0.5, 0.42). The least direct gap lies at a point near k = (0.01, 0.5, 0.41). Here k is in the reciprocal axes of the conventional cell."], "on_the_method": {"known_error": "On compounds with a large volume per atom in our tests, it missed measured formation enthalpies by 0.06 eV per atom and volumes by 1.7% on average. Its competing phases and elements may have used any of our builds. Put on one zero, their energies agreed within 0.13 meV per atom in nine of ten, but about one magnetic run in fifty ended in another state."}}, "run_times": {"relaxation_and_ground_state": ["The learned potential PET-MAD, first guess at the structure, which DFT may not use (16 atoms): 16 s on 4 vCPUs (AMD EPYC).", "r²SCAN+rVV10 single point, 3 runs (16 atoms): from 18 s (3×3×3 k-mesh) to 51 s (24 k-points, spin-polarised) on 4 vCPUs, summing to 1.9 min.", "r²SCAN+rVV10 single point (16 atoms, 96 k-points): 17 s on 16 vCPUs (AMD EPYC).", "r²SCAN+rVV10 relaxation, 3 runs (16 atoms): from 8 s (3×3×3 k-mesh, 2 steps) to 23 s (3×3×3 k-mesh, 10 steps) on 16 vCPUs (AMD EPYC), summing to 48 s.", "r²SCAN+rVV10 single point with band energies, 3 runs (16 atoms, 24 k-points): from 15 s (bands at 36 k-points) to 19 s (bands at 43 k-points) on 16 vCPUs (AMD EPYC), summing to 53 s.", "r²SCAN+rVV10+SOC single point with band energies, 2 runs (16 atoms, 3×3×3 k-mesh): 27 s (with a search for the band edges over many further k-points) and 31 s (bands at 12 k-points) on 16 vCPUs (AMD EPYC).", "Together these used 56 vCPU-minutes."]}}